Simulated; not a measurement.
{"formula": "NiNb3S6", "space_group": "P6_322", "property": "surface energy and work function", "of": {"face": "(1 0 -1 1)", "terminations": ["half a plane of Nb, with S at 0.19 Å, S at 0.62 Å, Nb at 0.77 Å, S at 0.97 Å and Ni at 1.17 Å beneath it as cut", "half a plane of Nb, with S at 0.14 Å, S at 0.59 Å, Nb at 0.76 Å, S at 0.92 Å, S at 1.37 Å, Nb at 1.52 Å, S at 1.70 Å, S at 2.14 Å, Nb at 2.29 Å, S at 2.48 Å and Ni at 2.68 Å beneath it as cut"]}, "method": {"name": "r²SCAN on a slab", "program": "dft", "known_error": "In our r²SCAN tests on four faces of Fe and Ni, work functions were 0.25 to 1.0 eV too low, and Fe's mean surface energy matched measurement; other magnets' are untested."}, "notes": ["Those differ slightly, which adds to the error of any difference between the runs, and can by itself fail a check.", "The slab was started in the crystal's magnetic order, and no other was tried at the face.", "The surface stress is rough: in our test on one face of a metal, it went from 0.8 to 1.9 N/m with the mesh and the thickness.", "The moments are sizes, for each element's outermost atoms, however deep those lie. Each is within a sphere whose radius is about 0.4 of its atom's shortest bond, so a change in that bond at the face changes the value by that alone.", "The cut leaves half of one plane on each side, and a face that ends in a whole plane can have very different values.", "The cut breaks 11.9 Nb–S (2.47 to 2.50 Å), 10.6 Nb–Nb (3.35 Å), 2.7 Ni–S (2.40 Å) and 0.7 Ni–Nb (3.03 Å) bonds per nm², for the two new faces together.", "The slab's two sides differ, so its energy and stress are their means, and any pair of numbers is in the order of the terminations.", "The slab is bare and stoichiometric. A learned potential (PET-OMat) chose its cut and starting positions, from which r²SCAN relaxed it, with its middle held. A reconstruction may have been missed, and no other thickness was tried.", "The remaining notes are on the crystal's structure and ground state.", "Without a U, r²SCAN can turn an insulating sulfide or selenide with moments into a metal, as r²SCAN did GaV₄S₈ in our tests, though most such metals had no gap in HSE06 either.", "r²SCAN can give a metal moments that are too large, or that the real one lacks, and can choose the wrong order."], "caution": "Some of these results are doubtful; see the notes after them.", "structure": {"cell": {"a": 5.801, "c": 11.974}, "sites": [["Ni", "2c", "1/3", "2/3", 0.25], ["Nb", "2a", 0, 0, 0], ["Nb", "4f", "1/3", "2/3", 0.5032], ["S", "12i", -0.0022, 0.3321, 0.6301]], "relaxed_in": "r²SCAN", "starting_structure": "a measured one from the Crystallography Open Database", "slab": {"atoms": 120, "thickness_A": 13.9, "surface_cell": {"a": 11.61, "b": 13.3, "gamma": 77.4}}}, "values": {"mean_surface_energy_J_per_m2": 1.35, "work_function_eV": [4.46, 4.7], "mean_tensile_surface_stress_averaged_over_directions_N_per_m": 0.6, "outer_atoms_move_out_from_slab_middle_A": [{"Nb": -0.42}, {"Nb": -0.42}], "moment_within_spheres_of_topmost_atoms_μB": [{"Ni": 0.89}, {"Ni": 0.92}], "their_moment_within_spheres_in_the_crystal_μB": [{"Ni": 1.22}, {"Ni": 1.22}]}, "ground_state": {"method": "r²SCAN", "program": "dft", "energy_above_hull_meV_per_atom": 0, "magnetic_order": "antiferromagnetic"}, "notes_on_the_results": {"notes": ["Relaxing moves S atoms by up to 1.7 Å, so the values are of a face that has rearranged, and may no longer end as it was cut.", "Another cut of this face gives 1.33 J/m², as the mean of its two sides."]}, "run_times": {"this_property": ["The learned potential PET-OMat, first guess at the structure, which DFT may not use (40 atoms): 10 s on 4 vCPUs (AMD EPYC).", "The learned potential PET-OMat, screening and relaxations of candidate slabs, 5 runs: from 10 s (at most 96 atoms) to 3.8 min (at most 96 atoms, 5 faces) on 16 vCPUs, summing to 9.3 min.", "r²SCAN relaxation in a fixed cell, 3 runs (28 k-points, spin-polarised, cell with vacuum): from 3.4 min (40 atoms, 5 steps) to 6.9 min (80 atoms, 6 steps) on 16 vCPUs (AMD EPYC), summing to 15 min.", "r²SCAN relaxation in a fixed cell, 2 runs (120 atoms, 12 k-points, spin-polarised, cell with vacuum): 8.3 min (6 steps) and 23 min (11 steps) on 32 vCPUs (AMD EPYC).", "r²SCAN single point, 5 runs (spin-polarised): from 2.7 min (40 atoms, 60 k-points, cell with vacuum) to 12 min (40 atoms, 360 k-points) on 16 vCPUs (AMD EPYC), summing to 30 min.", "r²SCAN single point, 4 runs (spin-polarised): from 6.1 min (80 atoms, 50 k-points, cell with vacuum) to 29 min (120 atoms, 25 k-points, cell with vacuum) on 32 vCPUs, summing to 58 min.", "r²SCAN relaxation in a fixed cell (80 atoms, 28 k-points, spin-polarised, cell with vacuum, 7 steps): 3.7 h on 16 vCPUs (AMD EPYC).", "Together these used 121 vCPU-hours.", "These runs were for 6 cuts of its faces together."]}}